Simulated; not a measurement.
{"step": "MoO(OH)* → MoO2* + H*", "face": "Mo(321)", "about": "Part of a network of reactions for the thermal atomic layer deposition of Mo on itself. The slab was cut from the crystal at rev-vdW-DF2's lattice (a = 3.149 Å), and is 8.2 Å thick, with its lowest 45% of atoms held. It has narrow (110) terraces, between close-packed steps. In rev-vdW-DF2's tests of this slab with Cl, CO and an adatom, a finer k-mesh than the energies' moved an energy of adsorption by up to 0.02 eV (0.9%), a wider cell (where the site was the same) by 0.010 eV (0.5%), and more held layers by 0.007 eV (0.4%), where the percentages are of those energies' mean size.", "method": "Plane-wave PAW DFT in our DFT code. rev-vdW-DF2 made the structures and vibrations, from starts that learned potentials proposed, and r²SCAN+rVV10, optB88-vdW and RPBE are single points on those structures. optB88-vdW is close kin to rev-vdW-DF2, so their agreement shows little, and RPBE has no dispersion, so it binds large fragments too weakly. A star marks what is adsorbed. Each fragment is alone in its cell on a clean face, where a film that grows is crowded and rough. Energies are electronic, with no zero-point energy unless they say so. The slab is Mo66, with its lowest 30 atoms held, in a cell of 1.11 nm² by 22.5 Å, with a dipole correction. Its k-mesh is 2×2 shifted for structures and 3×3 for energies, which are extrapolated from a Gaussian smearing of 0.2 eV. Each energy had a search for lower electronic states. rev-vdW-DF2's also tested for a magnet, and the other methods have spin only where it found one. Wavenumbers are with the slab held still, so by the reduced mass the stretch of a bond to one of its atoms is too low, by up to about half where that atom is much the lighter. Reactants and products are each at their lowest found, and apart, from runs that aren't among those timed here. Atoms count as bonded within 1.22 times the sum of their covalent radii plus 0.1 Å, and hollows of different stacking aren't told apart.", "search": "The learned potential PET-MAD began 18 scans and 40 guesses with the bonds half made, and refined the lowest, which it also tried at 24 other places. Another learned potential climbed from 32 copies of the lowest tops. DFT tried 2 of the lowest paths, and a lower one may exist. Moves between sites and conformers are taken to be faster than the step. One calculator jumped between all these structures, which is the likely cause of any warning on its trajectory's energy.", "known_errors": ["Against 15 barriers of small molecules on Ru, Rh, Ir and NiAl, derived from measurements (three are those of functionals that match molecular beams, one of them RPBE), the mean absolute error was 0.41 eV (46% of the mean size) in rev-vdW-DF2, 0.50 (55%) in r²SCAN+rVV10, 0.35 (39%) in optB88-vdW and 0.16 (18%) in RPBE. On average rev-vdW-DF2 put the 7 from the gas 0.56 eV (77%) too low, the 5 splittings on the surface 0.29 eV (31%) too low and the 3 recombinations 0.28 eV (22%) too high. In rev-vdW-DF2, 29 differences between them of over 0.2 eV (0.87 on average) were 58% off, and 86% had the right sign. So rev-vdW-DF2 missed our pass mark (0.2 eV and 25%, with differences under 50% off and 85% right in sign). RPBE met it. Trends between faces are barely tested. No measured case had a halogen, a precursor or a large ligand, or was on Mo or a silicide.", "In all 26 whole reactions that were checked against tabulated enthalpies (of metal halides, carbonyls and RuO₄), all four methods put the way from the gaseous precursor to the film too far uphill, by a mean 1.6 to 1.9 eV a molecule (47% to 57% of the mean size). Their spread doesn't show this error, and how it's shared among the steps is unknown.", "A random 162 steps were searched again on PET-MAD alone, about three times as hard and from another seed. In rev-vdW-DF2 its top was over 0.1 eV lower (about 14% of a typical barrier) in 24, and that much higher in 11. Only 10 of the lower ones were converged saddles that lead to the products, and those were at most 0.5 eV lower.", "As a test of the program alone, VASP made r²SCAN+rVV10 single points on the same structures for 1099 steps of smaller fragments without spin. Its barriers differed from our DFT code's by a mean 0.004 eV (0.6% of their mean size), and by at most 0.03."], "outcome": "The top is a saddle that was converged on DFT's forces, with a negative curvature along its mode. DFT relaxations from its two sides gave the structures before and after it. Those could stop at 0.05 eV/Å, so either may be a shelf and no true minimum.", "top_above_the_reactants_eV": {"rev-vdW-DF2": 0.39, "r²SCAN+rVV10": 0.42, "optB88-vdW": 0.44, "RPBE": 0.51, "range": "0.12 eV, 27% of their mean size (0.05 eV without RPBE)"}, "reaction_energy_eV": {"rev-vdW-DF2": -1.37, "r²SCAN+rVV10": -1.48, "optB88-vdW": -1.38, "RPBE": -1.26, "range": "0.22 eV, 16% of their mean size (0.11 eV without RPBE)", "signs": "agree"}, "rates": {"about": "By transition-state theory, at kT/h over the highest in free energy of the top and the two sides, with no tunnelling, diffusion or count of equivalent paths. Where two fragments meet, a constant is per site, and is to be multiplied by both coverages. The adsorbate's atoms vibrate harmonically on a rigid slab, with imaginary modes and those under 50 cm⁻¹ raised to that, which understates the entropy of what is loosely bound.", "°C": [200, 300, 400], "forward": {"rev-vdW-DF2_zero_point_change_to_the_top_eV": -0.17, "rev-vdW-DF2_prefactor_over_the_top_at_300_°C_per_s": "3.8e+12", "log10_rate_constant_per_s": {"rev-vdW-DF2": [10.2, 10.6, 11.0], "r²SCAN+rVV10": [9.8, 10.4, 10.7], "optB88-vdW": [9.6, 10.2, 10.6], "RPBE": [8.9, 9.6, 10.1], "range": [1.3, 1.0, 0.9], "range_without_RPBE": [0.6, 0.4, 0.4]}}, "backward": {"rev-vdW-DF2_zero_point_change_to_the_top_eV": -0.06, "rev-vdW-DF2_prefactor_over_the_top_at_300_°C_per_s": "1.1e+13", "log10_rate_constant_per_s": {"rev-vdW-DF2": [-5.1, -1.9, 0.3], "r²SCAN+rVV10": [-6.7, -3.2, -0.7], "optB88-vdW": [-5.8, -2.4, -0.1], "RPBE": [-5.2, -2.0, 0.3], "range": [1.6, 1.3, 1.0], "range_without_RPBE": [1.6, 1.3, 1.0]}}}, "in_rev-vdW-DF2": {"apart": {"MoO(OH)*": "Mo to 6 Mo; O to 1 Mo; O to 2 Mo", "MoO2*": "Mo to 6 Mo; O to 3 Mo; O to 2 Mo", "H*": "H to 2 Mo"}, "along_the_path": {"before": {"eV_against_the_top_on_the_structures_mesh": -0.33, "parting_O2–H3_Å": 0.98, "bonded": "Mo to 6 Mo; O to 1 Mo; O to 2 Mo"}, "top": {"eV_against_the_top_on_the_structures_mesh": 0.0, "parting_O2–H3_Å": 1.22, "bonded": "Mo to 6 Mo; O to 2 Mo (×2); H to 1 Mo"}, "after": {"eV_against_the_top_on_the_structures_mesh": -1.67, "parting_O2–H3_Å": 2.85, "bonded": "Mo to 6 Mo; O to 3 Mo; H to 2 Mo; O to 2 Mo"}}, "at_the_top": {"bonds_to_the_slab_Å": {"Mo1–Mo(s)": [2.43, 2.73, 2.79, 2.97, 2.99, 3.06], "O2–Mo(s)": [2.14, 2.46], "H3–Mo(s)": [2.07], "O4–Mo(s)": [2.04, 2.06]}, "own_bonds_Å": {"Mo1–O2": 2.02, "O2–H3": 1.22, "Mo1–O4": 1.98}, "bader_charge_e": -1.37, "bader_charges_e": {"Mo1": 0.67, "O2": -1.09, "H3": 0.15, "O4": -1.1}, "work_function_eV": {"clean": 4.45, "with_it": 4.49}, "d_band_centre_of_the_bonded_atoms_when_clean_eV": -0.2, "largest_move_of_a_slab_atom_Å": 0.12, "wavenumbers_cm-1": "1278i 122 132 197 225 331 345 403 506 545 794 1097", "structure_Å": "Mo1 0.00 0.00 0.80; O2 1.36 1.45 1.12; H3 1.27 2.66 1.05; O4 -1.39 -1.25 1.46; Mo(s) -0.77 0.14 -1.50; Mo(s) 1.26 -1.74 -1.38; Mo(s) 0.15 2.59 -0.69; Mo(s) 2.23 0.63 -0.64; Mo(s) -2.81 -0.67 0.11; Mo(s) -0.72 -2.60 0.06"}}, "run_times": ["a search for a fragment's poses with the learned potential PET-MAD (70 atoms): 382 s on 16 vCPUs (AMD EPYC).", "a search for a step's saddles with the learned potential PET-MAD (70 atoms): 797 s on 16 vCPUs (AMD EPYC).", "rev-vdW-DF2 search for a saddle and its ends in our DFT code, with the learned potential PET-MAD choosing the steps (70 atoms): 845 s on 16 vCPUs (AMD EPYC).", "rev-vdW-DF2 relaxation of a slab in our DFT code (66 atoms): 29 s on 16 vCPUs (AMD EPYC).", "rev-vdW-DF2 single point on a slab in our DFT code, with a search for lower electronic states, 3 runs (66 to 70 atoms): 15 to 458 s each on 16 vCPUs (AMD EPYC).", "r²SCAN+rVV10 single point on a slab in our DFT code, with a search for lower electronic states, 2 runs (66 to 70 atoms): 109 to 263 s each on 16 vCPUs (AMD EPYC).", "optB88-vdW single point on a slab in our DFT code, with a search for lower electronic states, 2 runs (66 to 70 atoms): 31 to 62 s each on 16 vCPUs (AMD EPYC).", "RPBE single point on a slab in our DFT code, with a search for lower electronic states, 2 runs (66 to 70 atoms): 29 to 55 s each on 16 vCPUs (AMD EPYC).", "searches for saddles and their ends with a learned potential, and not DFT (70 atoms): 14 s on one shared H100.", "rev-vdW-DF2 force constants of an adsorbate by finite differences in our DFT code (70 atoms): 636 s on 16 vCPUs (AMD EPYC)."]}